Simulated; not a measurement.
{"material": "amorphous SiO₂/largely crystalline HfO₂ with an oxide layer of 50% Nb and 50% Sc, at 10.9×10¹⁴ cations/cm²", "family": "thinner and thicker dipole layers between amorphous silica and largely crystalline hafnia", "design": {"dopant": "Nb", "codopant": "Sc", "share": 50, "cations": 12}, "added_cations_1e14_per_cm2": {"Nb": 5.44, "Sc": 5.44}, "method": "Learned potentials made this structure. NEP89 quenched the two films, and PET-MAD relaxed them, and then, with every mass set to 25 u, melted the middle of the stack at 5000 K, held it at 3200 K for 4.5 ps, cooled it to 1400 K in 9 ps and then to 100 K, and relaxed it. r²SCAN at 500 eV (PAW, Γ point, dipole correction) then relaxed it for up to 12 steps, towards 0.12 eV/Å. Atoms tagged 0 stayed where the potentials put them, and those tagged 2 moved as one body. The undoped stacks' and crystalline oxides' values were calculated beforehand in the DFT code, with the same PAW files. A threshold shift is the vacuum step of a blank, which is the same stack with a layer of HfO₂, less this stack's. The blank's layer has as many cations as this one. What HSE06 adds to the blank is taken from a blank with eight. No cell was tested for whether bonds still join the silica to the hafnia.", "check_against_measurements": "At this dose the method failed its check. With La, Al and Y, mean shifts from the blank were 0.37 V off, where predicting no shift gives 0.29, though the three came out in the measured order. From the stack with no layer, which wasn't the check's zero, they were 0.20 V off. The measured values were interpolated or scaled from other doses, and the other elements and quantities are unchecked at this one. No measured shift was compared for Nb. Measured with Sc alone, in other stacks: −0.05 V for a whole film of its oxide, with fixed charge taken out (Adachi et al., ECS Transactions 11(4), 157, 2007).", "limits": "There is no silicon channel, gate metal or fixed charge, and the layer was put at the interface by hand. The potentials have no explicit long-range electrostatics. PET-MAD's energies favour large dipoles more than r²SCAN's do, so it probably exaggerates differences between layers. The slab's free faces can set its gap. The melt's height is fixed by an assumed volume for each oxide, which the added thickness mostly repeats.", "note": "This is one small glass. Its step scatters from glass to glass by 0.6 to 1.2 V, depending on the layer, so only the mean of many is a prediction. A state's shares are as the DFT code divides it among the atoms, and another division would give other shares.", "zero_of_the_shifts": "The blank only adds HfO₂ to HfO₂, which should shift nothing, yet its vacuum step lies 0.41 ± 0.05 V from that of the stack with no layer, for an unknown cause. So the zero of these shifts is unsure by about that much, and those from the blank were mostly more negative than the measured ones. This layer's mean shift is negative from the blank and positive from the stack with no layer, so the calculation doesn't show which way it moves a threshold.", "threshold_shift_of_all_cells_V": {"mean": -0.199, "standard_error": 0.065, "cells": 128, "mean_from_the_stack_with_no_layer": 0.211}, "r2SCAN": {"vacuum_step_hafnia_less_silica_eV": -2.448, "slab_gap_eV": 3.524, "highest_filled_state_shares": {"O": 0.95, "Si": 0.03, "Hf": 0.0, "Sc": 0.02, "Nb": 0.01}, "lowest_empty_state_shares": {"O": 0.33, "Si": 0.0, "Hf": 0.05, "Sc": 0.07, "Nb": 0.54}, "threshold_shift_V": 0.734, "largest_force_left_eV_per_angstrom": 0.087, "dopants": {"Nb": {"effective_coordination_number": 4.09, "oxygen_bond_angstrom": 1.87, "share_of_its_oxygens_on_Si": 0.24, "share_of_its_oxygens_on_Hf": 0.28}, "Sc": {"effective_coordination_number": 4.72, "oxygen_bond_angstrom": 2.056, "share_of_its_oxygens_on_Si": 0.19, "share_of_its_oxygens_on_Hf": 0.41}}, "Si_O_Si_bridges": 42, "oxygens_on_one_Si": 12, "O_O_bonds": 0}, "structure_from_the_learned_potentials": {"cell_angstrom": [10.5, 10.5, 31.0], "elements": "O Si Si O O Si Si O O Si O O O O O O Si Si O O O O O Si O O O O O Si O O Si Si Si O O O O O Si O Si O O Si O Si O O O O O O Si Si Si O Si O Si O O O O O Si Si Si O O O O O O O Hf O O Hf Hf O Hf O Hf O O Hf O O O Hf O O Hf O Hf O O Hf O O O O Hf O O O Hf Hf O O O Hf O Hf O Hf O O O Hf O Hf O Hf O O O Hf O O Hf O O Hf O Hf O O O Hf O O O O O O Sc Sc Sc O O O O Nb O Sc O O O O O O Nb O O Nb Nb Nb O O Nb O O Sc O O O Sc", "tags": "011101101001001000001100111100000101100011010011010001100011010011011000122121121211212112122221111211222212211222212111211221121211122122112122111111111111111111111111111111111111", "positions_angstrom": [[3.617, 1.126, 7.578], [9.472, 2.138, 12.122], [8.557, 1.024, 14.753], [7.394, 0.661, 9.847], [2.63, 7.328, 5.752], [7.691, 7.825, 11.453], [3.554, 0.884, 11.309], [6.095, 4.151, 5.989], [9.388, 10.046, 21.035], [1.507, 3.139, 6.374], [9.418, 0.23, 6.205], [9.102, 7.971, 10.676], [2.141, 4.634, 6.135], [0.182, 6.115, 6.197], [6.024, 3.085, 10.427], [10.441, 2.784, 6.042], [6.279, 2.517, 6.179], [1.749, 6.162, 6.528], [7.219, 9.412, 7.057], [8.988, 1.961, 8.128], [2.841, 10.102, 12.051], [8.211, 3.171, 11.914], [2.459, 2.173, 5.478], [8.832, 9.543, 7.158], [2.019, 2.994, 15.119], [1.274, 7.994, 9.865], [5.847, 3.774, 13.061], [2.682, 4.66, 12.043], [9.32, 8.074, 6.762], [2.61, 7.685, 8.847], [4.846, 8.746, 6.518], [6.202, 2.205, 7.778], [6.778, 5.261, 6.979], [6.459, 0.202, 11.08], [9.443, 6.507, 7.133], [9.758, 1.389, 10.673], [6.533, 1.289, 12.276], [1.699, 2.822, 7.969], [9.465, 6.393, 8.765], [7.808, 2.2, 5.727], [7.483, 9.162, 16.42], [6.512, 6.795, 10.88], [3.26, 8.761, 6.295], [5.882, 9.132, 16.562], [5.09, 1.649, 5.462], [9.194, 1.832, 6.504], [2.773, 1.532, 10.024], [3.367, 8.639, 12.497], [9.324, 9.931, 8.657], [0.228, 5.958, 11.089], [3.969, 6.852, 9.161], [2.619, 8.9, 7.773], [6.53, 4.688, 8.479], [8.098, 7.276, 12.928], [6.611, 2.888, 11.938], [3.077, 2.262, 8.605], [6.088, 8.315, 7.424], [6.265, 6.781, 6.934], [10.334, 7.114, 10.009], [0.116, 3.003, 12.835], [3.602, 1.123, 5.947], [3.75, 1.993, 12.435], [8.343, 5.433, 6.634], [1.749, 6.509, 8.135], [4.909, 0.234, 10.63], [8.055, 10.07, 15.203], [5.746, 3.326, 8.856], [8.922, 0.878, 9.364], [5.196, 7.449, 10.141], [5.972, 8.356, 9.057], [3.092, 10.142, 5.445], [4.138, 3.494, 8.705], [3.971, 4.992, 20.196], [0.244, 7.919, 23.532], [0.293, 9.67, 25.487], [1.04, 8.01, 19.998], [1.659, 9.669, 24.012], [1.593, 2.172, 17.818], [5.803, 9.294, 19.558], [6.908, 2.662, 24.03], [5.253, 5.179, 18.246], [5.497, 0.917, 23.542], [7.973, 2.706, 20.179], [6.633, 4.195, 19.855], [9.5, 4.413, 25.122], [8.155, 9.675, 17.808], [8.352, 9.666, 25.552], [0.064, 4.371, 21.456], [10.267, 4.029, 16.795], [8.019, 4.412, 23.744], [6.44, 6.139, 21.866], [6.908, 6.163, 24.03], [3.095, 9.667, 25.546], [8.354, 6.166, 25.552], [1.659, 2.668, 24.009], [3.814, 0.838, 16.623], [5.604, 8.006, 21.178], [9.238, 6.404, 18.274], [6.786, 1.145, 19.822], [6.911, 9.664, 24.026], [1.272, 9.664, 21.943], [6.715, 9.728, 21.874], [5.538, 2.662, 25.502], [5.492, 4.412, 23.544], [1.658, 6.169, 24.012], [2.774, 7.919, 23.728], [2.339, 7.884, 15.846], [8.022, 7.914, 23.738], [9.498, 7.915, 25.122], [5.402, 4.312, 21.474], [9.493, 6.118, 21.446], [5.494, 7.908, 23.543], [8.352, 2.662, 25.555], [9.5, 0.915, 25.121], [5.539, 6.16, 25.503], [2.697, 9.586, 20.392], [0.242, 4.417, 23.53], [5.337, 0.826, 21.323], [6.07, 6.675, 19.365], [5.983, 6.194, 14.758], [0.295, 2.668, 25.488], [2.757, 2.541, 19.852], [6.697, 2.666, 21.897], [4.241, 4.416, 25.124], [5.537, 9.664, 25.493], [10.124, 8.078, 21.432], [1.528, 5.949, 21.861], [2.776, 0.916, 23.726], [8.22, 7.993, 20.456], [4.241, 7.915, 25.124], [3.956, 0.769, 19.621], [3.663, 7.629, 20.712], [0.189, 0.994, 21.488], [2.772, 4.421, 23.728], [0.294, 6.166, 25.488], [7.779, 9.833, 19.715], [0.247, 0.922, 23.53], [4.242, 0.915, 25.122], [4.184, 2.619, 21.322], [1.479, 2.724, 21.816], [8.025, 0.914, 23.735], [2.373, 6.246, 20.103], [3.096, 2.667, 25.539], [3.095, 6.169, 25.543], [4.33, 6.383, 16.996], [0.45, 9.977, 17.516], [4.139, 9.781, 21.75], [4.212, 8.446, 13.872], [6.582, 3.832, 15.183], [3.764, 3.625, 13.433], [0.092, 3.682, 14.693], [1.535, 6.217, 18.145], [3.035, 8.989, 18.441], [9.264, 4.275, 19.674], [2.07, 7.658, 12.627], [10.458, 5.066, 18.242], [1.509, 0.854, 20.011], [1.479, 8.218, 17.537], [7.486, 2.147, 15.064], [3.283, 5.659, 14.318], [6.586, 4.465, 17.087], [9.388, 2.608, 21.611], [9.317, 1.527, 18.991], [1.298, 4.305, 19.768], [0.012, 1.215, 17.537], [9.871, 1.481, 15.745], [8.119, 7.694, 16.038], [1.452, 5.878, 12.546], [7.745, 6.535, 14.607], [3.898, 7.057, 15.242], [6.98, 9.266, 11.615], [0.537, 5.504, 14.093], [3.276, 2.559, 16.475], [9.11, 0.968, 13.237], [8.437, 4.851, 14.756], [4.672, 9.978, 17.888], [3.806, 3.428, 18.184], [4.294, 8.109, 11.278], [4.598, 3.313, 15.404], [7.93, 6.078, 19.907]]}, "structure_after_r2SCAN": {"cell_angstrom": [10.5, 10.5, 31.0], "elements": "O Si Si O O Si Si O O Si O O O O O O Si Si O O O O O Si O O O O O Si O O Si Si Si O O O O O Si O Si O O Si O Si O O O O O O Si Si Si O Si O Si O O O O O Si Si Si O O O O O O O Hf O O Hf Hf O Hf O Hf O O Hf O O O Hf O O Hf O Hf O O Hf O O O O Hf O O O Hf Hf O O O Hf O Hf O Hf O O O Hf O Hf O Hf O O O Hf O O Hf O O Hf O Hf O O O Hf O O O O O O Sc Sc Sc O O O O Nb O Sc O O O O O O Nb O O Nb Nb Nb O O Nb O O Sc O O O Sc", "tags": "011101101001001000001100111100000101100011010011010001100011010011011000122121121211212112122221111211222212211222212111211221121211122122112122111111111111111111111111111111111111", "positions_angstrom": [[3.617, 1.126, 7.578], [9.552, 2.134, 12.02], [8.634, 0.929, 14.638], [7.427, 0.666, 9.865], [2.63, 7.328, 5.752], [7.699, 7.806, 11.413], [3.585, 0.882, 11.292], [6.095, 4.151, 5.989], [9.515, 9.97, 20.859], [1.507, 3.139, 6.374], [9.418, 0.23, 6.205], [9.105, 7.984, 10.644], [2.141, 4.634, 6.135], [0.182, 6.115, 6.197], [6.033, 3.064, 10.417], [10.441, 2.784, 6.042], [6.279, 2.517, 6.179], [1.749, 6.162, 6.528], [7.219, 9.412, 7.057], [8.988, 1.961, 8.128], [2.866, 10.114, 12.051], [8.276, 3.143, 11.823], [2.459, 2.173, 5.478], [8.832, 9.543, 7.158], [2.103, 2.933, 14.98], [1.28, 7.998, 9.864], [5.951, 3.764, 13.015], [2.737, 4.661, 11.941], [9.32, 8.074, 6.762], [2.61, 7.685, 8.847], [4.846, 8.746, 6.518], [6.202, 2.205, 7.778], [6.778, 5.261, 6.979], [6.489, 0.184, 11.081], [9.443, 6.507, 7.133], [9.842, 1.37, 10.601], [6.582, 1.273, 12.275], [1.699, 2.822, 7.969], [9.465, 6.393, 8.765], [7.808, 2.2, 5.727], [7.602, 9.066, 16.242], [6.512, 6.777, 10.863], [3.26, 8.761, 6.295], [6.0, 9.039, 16.376], [5.09, 1.649, 5.462], [9.194, 1.832, 6.504], [2.791, 1.528, 10.024], [3.394, 8.647, 12.468], [9.324, 9.931, 8.657], [0.239, 5.973, 11.088], [3.969, 6.852, 9.161], [2.619, 8.9, 7.773], [6.53, 4.688, 8.479], [8.144, 7.222, 12.866], [6.681, 2.858, 11.887], [3.077, 2.262, 8.605], [6.088, 8.315, 7.424], [6.265, 6.781, 6.934], [10.341, 7.12, 9.994], [0.207, 3.007, 12.701], [3.602, 1.123, 5.947], [3.815, 1.991, 12.41], [8.343, 5.433, 6.634], [1.749, 6.509, 8.135], [4.941, 0.229, 10.629], [8.18, 9.934, 15.002], [5.746, 3.326, 8.856], [8.94, 0.872, 9.342], [5.201, 7.439, 10.124], [5.972, 8.356, 9.057], [3.092, 10.142, 5.445], [4.138, 3.494, 8.705], [4.098, 4.928, 20.024], [0.363, 7.854, 23.328], [0.412, 9.605, 25.283], [1.162, 7.944, 19.786], [1.778, 9.603, 23.808], [1.729, 2.105, 17.658], [5.94, 9.22, 19.355], [7.026, 2.596, 23.826], [5.368, 5.096, 18.068], [5.615, 0.851, 23.338], [8.098, 2.641, 20.0], [6.761, 4.125, 19.667], [9.618, 4.347, 24.918], [8.263, 9.644, 17.61], [8.47, 9.601, 25.348], [0.186, 4.304, 21.261], [10.367, 3.859, 16.67], [8.138, 4.346, 23.54], [6.571, 6.068, 21.681], [7.026, 6.097, 23.826], [3.213, 9.601, 25.342], [8.472, 6.1, 25.348], [1.777, 2.602, 23.805], [3.933, 0.766, 16.428], [5.732, 7.922, 20.954], [9.428, 6.326, 18.08], [6.918, 1.078, 19.64], [7.03, 9.598, 23.822], [1.399, 9.599, 21.741], [6.847, 9.653, 21.667], [5.656, 2.596, 25.299], [5.611, 4.346, 23.34], [1.776, 6.103, 23.808], [2.892, 7.854, 23.524], [2.429, 7.822, 15.718], [8.141, 7.848, 23.535], [9.616, 7.849, 24.918], [5.539, 4.246, 21.273], [9.621, 6.049, 21.243], [5.612, 7.842, 23.339], [8.471, 2.596, 25.352], [9.619, 0.85, 24.917], [5.657, 6.095, 25.299], [2.83, 9.526, 20.194], [0.361, 4.352, 23.327], [5.462, 0.752, 21.122], [6.202, 6.603, 19.195], [6.07, 6.158, 14.667], [0.414, 2.602, 25.284], [2.902, 2.47, 19.664], [6.835, 2.607, 21.709], [4.36, 4.35, 24.92], [5.656, 9.599, 25.289], [10.257, 8.01, 21.219], [1.656, 5.894, 21.666], [2.895, 0.851, 23.522], [8.367, 7.92, 20.228], [4.36, 7.85, 24.92], [4.097, 0.691, 19.429], [3.796, 7.565, 20.506], [0.308, 0.928, 21.277], [2.891, 4.355, 23.524], [0.412, 6.1, 25.285], [7.912, 9.772, 19.526], [0.366, 0.856, 23.326], [4.361, 0.849, 24.919], [4.33, 2.546, 21.122], [1.608, 2.654, 21.624], [8.143, 0.849, 23.532], [2.513, 6.18, 19.913], [3.214, 2.602, 25.335], [3.214, 6.104, 25.34], [4.432, 6.328, 16.882], [0.569, 9.927, 17.379], [4.266, 9.712, 21.557], [4.289, 8.453, 13.812], [6.684, 3.707, 15.083], [3.856, 3.657, 13.329], [0.164, 3.638, 14.56], [1.693, 6.12, 17.966], [3.154, 8.926, 18.255], [9.396, 4.2, 19.485], [2.109, 7.654, 12.594], [10.616, 4.964, 18.061], [1.646, 0.787, 19.819], [1.563, 8.14, 17.392], [7.522, 1.985, 15.041], [3.36, 5.649, 14.203], [6.759, 4.431, 16.958], [9.518, 2.546, 21.435], [9.462, 1.435, 18.869], [1.428, 4.235, 19.587], [0.129, 1.156, 17.386], [9.949, 1.38, 15.619], [8.239, 7.587, 15.932], [1.514, 5.867, 12.489], [7.842, 6.419, 14.51], [4.015, 7.026, 15.132], [6.992, 9.244, 11.619], [0.618, 5.474, 14.053], [3.361, 2.479, 16.302], [9.189, 0.971, 13.131], [8.518, 4.712, 14.61], [4.79, 9.911, 17.69], [3.938, 3.346, 18.023], [4.312, 8.123, 11.25], [4.682, 3.335, 15.315], [8.072, 6.012, 19.672]]}, "run_times": ["melt and quench of 2 cells with the learned potential PET-MAD, 64 runs (180 atoms): 2,268 to 5,567 s each on 4 vCPUs (AMD EPYC, Intel Xeon).", "r²SCAN relaxation, 128 runs (180 atoms): 93 to 1,139 s each on 16 vCPUs (AMD EPYC, Intel Xeon).", "HSE06 single point, 4 runs (180 atoms): 490 to 1,133 s each on 16 vCPUs (AMD EPYC, Intel Xeon)."]}